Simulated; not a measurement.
{"formula": "Sr(VO)2(PO4)2", "space_group": "Fdd2", "property": "surface energy and band edges", "of": {"face": "(0 1 0)", "termination": "V, with 2 O at 0.54 Å beneath it as cut"}, "method": {"name": "r²SCAN+U (U = 1 eV on V) on a slab, with HSE06 for the band edges that are marked so", "program": "dft", "known_error": "Magnets with a gap are untested, and on ten faces of other crystals ionisation energies were on average 0.8 eV too low in r²SCAN and 0.4 eV off in HSE06, and up to 1.7 and 1.1 too low. No slab in those tests had a U."}, "notes": ["The slab was started in the crystal's magnetic order, and no other was tried at the face.", "The band edges are the crystal's own, and leave out the face's states in the gap.", "The moments are sizes, for each element's outermost atoms, however deep those lie. Each is within a sphere whose radius is about 0.4 of its atom's shortest bond, so a change in that bond at the face changes the value by that alone.", "The cut isn't flat, but goes round some atoms.", "The cut breaks 13.9 V–O (1.62 to 2.06 Å) and 9.3 Sr–O (2.72 to 2.73 Å) bonds per nm², for the two new faces together.", "The slab is bare and stoichiometric. A learned potential (PET-OMat) chose its cut and starting positions, from which r²SCAN+U relaxed it, with its middle held. A reconstruction may have been missed.", "The remaining notes are on the crystal's structure and ground state.", "r²SCAN+U can choose the wrong magnetic order, or give one to a crystal that really has none.", "A U can give moments to a compound with one d electron that really has none, as it does the metal SrVO₃, and VO₂, whose ions really pair."], "caution": "Some of these results are doubtful; see the notes after them.", "structure": {"cell": {"a": 11.894, "b": 15.987, "c": 7.257}, "sites": [["Sr", "8a", 0, 0, 0], ["V", "16b", 0.1108, 0.1185, 0.6052], ["P", "16b", 0.0001, 0.2094, 0.9949], ["O", "16b", 0.002, 0.084, 0.4934], ["O", "16b", 0.0102, 0.151, 0.8274], ["O", "16b", 0.0132, 0.3469, 0.6659], ["O", "16b", 0.103, 0.2324, 0.485], ["O", "16b", 0.1055, 0.2654, 0.0053]], "relaxed_in": "r²SCAN+U (U = 1 eV on V)", "starting_structure": "a measured one from the Crystallography Open Database", "slab": {"atoms": 90, "thickness_A": 24.0, "surface_cell": {"a": 6.97, "b": 6.97, "gamma": 117.2}}}, "values": {"surface_energy_J_per_m2": 0.97, "ionisation_energy_eV": 7.67, "electron_affinity_eV": 6.04, "ionisation_energy_hse06_eV": 8.8, "electron_affinity_hse06_eV": 5.57, "gap_at_face_eV": 1.15, "filled_surface_states_above_valence_top_eV": 0.49, "tensile_surface_stress_averaged_over_directions_N_per_m": -0.8, "outer_atoms_move_out_from_slab_middle_A": {"V": -0.69}, "moment_within_spheres_of_topmost_atoms_μB": {"V": 0.71}, "their_moment_within_spheres_in_the_crystal_μB": {"V": 0.75}}, "ground_state": {"method": "r²SCAN+U", "program": "dft", "energy_above_hull_meV_per_atom": 0, "magnetic_order": "ferromagnetic", "kind_of_order_is_decided_in_this_method": false}, "notes_on_the_results": {"notes": ["Relaxing forms new V–O bonds of 1.57 Å in place of severed ones.", "It moves O atoms by up to 2.1 Å, so the values are of a face that has rearranged, and may no longer end as it was cut.", "In HSE06 the crystal and the slab may have their open shells in different states, so its band edges are less sure.", "In the slab's middle, the orbitals that have a U started from the crystal's own filling. Near its faces they went on from a thinner slab's, which had started from that too. The free atoms were slightly shaken. Some or all of the outer V ions ended in another filling than the crystal's. The outer ions' other fillings weren't searched, and one may lie lower.", "The remaining notes are on the crystal's structure and ground state.", "The magnetic order is undecided, since the lowest states are too close to rank with confidence.", "The gap depends on the order: in r²SCAN+U and on the same k-points, another state, with opposed spins and no net moment, has a gap that is 0.12 eV wider."]}, "run_times": {"this_property": ["The learned potential PET-OMat, first guess at the structure, which DFT may not use (30 atoms): 9 s on 4 vCPUs (Intel Xeon).", "The learned potential PET-OMat, screening and relaxations of candidate slabs, 5 runs: from 1.7 min (at most 96 atoms, 1 face) to 5.6 min (at most 200 atoms, 6 faces) on 16 vCPUs, summing to 17 min.", "r²SCAN+U relaxation in a fixed cell, 5 runs (spin-polarised): from 43 s (30 atoms, 36 k-points, 6 steps) to 8.2 min (60 atoms, 6 k-points, cell with vacuum, 29 steps) on 16 vCPUs (AMD EPYC), summing to 15 min.", "r²SCAN+U single point, 11 runs (spin-polarised): from 26 s (30 atoms, 54 k-points) to 18 min (150 atoms, 9 k-points, cell with vacuum) on 16 vCPUs (AMD EPYC), summing to 38 min.", "r²SCAN+U single point (30 atoms, 36 k-points, spin-polarised): 52 s on 4 vCPUs (AMD EPYC).", "r²SCAN+U single point (90 atoms, 56 k-points, spin-polarised, cell with vacuum): 14 min on 32 vCPUs (Intel Xeon).", "r²SCAN+U single point with band energies (90 atoms, 9 k-points, bands at 20 k-points, spin-polarised, cell with vacuum): 4.0 min on 16 vCPUs (AMD EPYC).", "r²SCAN+U single point with band energies (30 atoms, 3×3×3 k-mesh, bands at 1 k-point, spin-polarised): 36 s on 4 vCPUs (AMD EPYC).", "HSE06 single point with band energies (30 atoms, 3×3×3 k-mesh, bands at 5 k-points, spin-polarised): 2.4 min on 16 vCPUs (AMD EPYC).", "HSE06 single point (60 atoms, 4 k-points, spin-polarised, cell with vacuum): 28 min on 16 vCPUs (AMD EPYC).", "r²SCAN+U single point (150 atoms, 48 k-points, spin-polarised, cell with vacuum): 96 min on 32 vCPUs (Intel Xeon).", "Together these used 87 vCPU-hours.", "These runs were for 4 cuts of its faces together."]}}